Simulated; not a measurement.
{"formula": "Cu2GaAl2", "space_group": "Pmmn", "property": "electric field gradients and quadrupole couplings", "method": {"name": "r²SCAN", "program": "dft", "known_error": "In our tests on 74 crystals, 83 quadrupole couplings of various elements lay typically 10% from the measured ones, and within 25% four times in five, though small ones can be far off."}, "caution": "Some of these results are doubtful; see the notes after them.", "structure": {"origin_choice": 2, "cell": {"a": 4.113, "b": 4.131, "c": 8.579}, "sites": [["Cu", "2a", 0.25, 0.25, 0.0037], ["Cu", "2a", 0.25, 0.25, 0.3366], ["Ga", "2b", 0.25, 0.75, 0.8222], ["Al", "2b", 0.25, 0.75, 0.1777], ["Al", "2b", 0.25, 0.75, 0.5004]], "relaxed_in": "r²SCAN", "starting_structure": "a calculated one from the Alexandria database"}, "values": {"sites": null}, "ground_state": {"method": "r²SCAN", "program": "dft", "energy_above_hull_meV_per_atom": 33, "magnetic_order": "none"}, "notes_on_the_results": {"notes": ["The gradients are for atoms at rest. Vzz is the tensor's principal value of largest size, in 10²¹ V/m², and η its asymmetry. C_Q is the size of eQVzz/h, for ⁶³Cu, which has spin 3/2 and Q = −220 mb (Stone, IAEA, INDC(NDS)-0833, 2021). A site's number counts its element's sites in the structure's order. None is given as a value, since a gradient at Cu didn't settle.", "The gradient at Cu1 didn't settle, since its Vzz of about −0.08 changes by 0.04 on a coarser mesh of k-points.", "At Cu2, Vzz = +1.60 along c and η = 0.47, so ⁶³Cu has C_Q = 8.52 MHz and its NQR line at 4.42 MHz.", "By Löwdin's projections, Cu2's d orbitals hold 9.67 electrons, and dxy + dx²−y² − (dxz + dyz)/2 − dz² is −0.01, with z along the axis of Vzz. These counts move charge from anions to cations, so they compare only between sites with like neighbours, and to about 0.03 electron. A positive imbalance makes Vzz more positive, but uneven p orbitals, which aren't counted, often outweigh it.", "Vzz at other sites: Ga +4.47, Al1 +1.89, Al2 +0.09.", "At another element's site that isn't called unsure, a coarser mesh of k-points may change the gradient by up to a quarter, or by 0.04 × 10²¹ V/m² where it is small."]}, "run_times": {"this_property": ["r²SCAN single point with electric field gradients, 2 runs (10 atoms): 17 s (1,210 k-points) and 28 s (2,700 k-points) on 16 vCPUs (AMD EPYC).", "r²SCAN single point (10 atoms, 600 k-points): 34 s on 4 vCPUs (AMD EPYC).", "Together these used 14 vCPU-minutes."]}}